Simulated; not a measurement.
{"formula": "Sr3Pt7Zn2", "space_group": "R-3m", "property": "plasma frequency and Fermi velocity", "method": {"name": "r²SCAN", "program": "The DFT code and BoltzTraP2 26.3.1", "known_error": "In our tests on 28 metals, its plasma frequencies missed the measured ones by 13% in the median and were mostly too high, most of all in the magnets Fe and FeSn, at 1.7 and 2.6 times the measured."}, "notes": ["BoltzTraP2 interpolated the bands from 663 irreducible k-points. The sums over the Fermi surface are at 300 K, without spin–orbit coupling. The plasma frequency is Drude's, unscreened. All electrons are taken to have one mean free path λ, which isn't calculated. Correlations that make electrons heavier are left out."], "structure": {"cell": {"a": 5.563, "c": 25.611}, "sites": [["Sr", "3a", 0, 0, 0], ["Sr", "6c", 0, 0, 0.1409], ["Pt", "3b", 0, 0, 0.5], ["Pt", "18h", 0.1661, 0.8339, 0.2546], ["Zn", "6c", 0, 0, 0.3335]], "relaxed_in": "r²SCAN", "starting_structure": "a calculated one from the Alexandria database"}, "values": {"plasma_frequency_eV": 3.17, "rms_fermi_velocity_1e5_m_per_s": 4.04, "resistivity_times_mean_free_path_1e-16_ohm_m2": 21.0, "lowest_plasma_frequency_eV": 2.45, "highest_plasma_frequency_eV": 3.48, "resistivity_times_mean_free_path_along_best_axis_1e-16_ohm_m2": 17.9, "resistivity_times_mean_free_path_along_worst_axis_1e-16_ohm_m2": 31.9}, "ground_state": {"method": "r²SCAN", "program": "dft", "energy_above_hull_meV_per_atom": 6, "magnetic_order": "none"}, "notes_on_the_results": {"notes": ["The plasma frequency is 3.48 eV in the ab plane and 2.45 along c, with a root mean square of 3.17. On their own k-mesh, these sums have 0.45 states per eV and atom at the Fermi level.", "The resistivity times λ is 17.9 × 10⁻¹⁶ Ω m² in the ab plane and 31.9 along c, with a harmonic mean of 21.0."]}, "run_times": {"this_property": ["r²SCAN single point with band energies (12 atoms, 196 k-points, bands at 42 k-points): 24 s on 4 vCPUs (AMD EPYC).", "r²SCAN single point with band energies, 6 runs (12 atoms, 196 k-points): from 11 s (bands at 98 k-points) to 38 s (bands at 320 k-points) on 16 vCPUs (AMD EPYC), summing to 2.8 min.", "BoltzTraP2, band interpolation and Boltzmann transport, 4 runs (12 atoms, 8 bands): from 3 s (42 irreducible k-points) to 5 s (663 irreducible k-points) on 4 vCPUs (AMD EPYC), summing to 16 s.", "Together these used 47 vCPU-minutes."]}}